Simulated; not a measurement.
{"formula": "Zn3Ga2Al", "space_group": "P6_3/mmc", "property": "Bader charges", "method": {"name": "r²SCAN, with Bader's analysis of the density", "program": "our DFT code", "known_error": "In our tests on over 100 crystals, our DFT code's and VASP's mean charges of an element differed by 0.01 e in the median, and by about 0.3 e at most, in perchlorates, where our DFT code's match a calculation with all the electrons."}, "notes": ["Sites are numbered by element in the order of the structure's list, and are given only where an element's atoms differ by 0.05 e or more.", "A Bader charge is not an oxidation state: in a salt it's usually smaller, and in an alloy it also counts how the atoms share the space.", "Our own script averages the atoms' charges, and gives any maximum of the density on a bond between two like atoms of a non-metal or metalloid to those atoms.", "Electrons between the atoms, as in an electride, count as an atom's unless the density has a maximum there."], "values": {"mean_charges_e": {"Zn": -0.05, "Ga": -0.05, "Al": 0.27}, "charges_of_unlike_sites_e": {"Zn1": 0.05, "Zn2": -0.1}, "mean_basin_volumes_Å3": {"Zn": 15.4, "Ga": 16.6, "Al": 14.9}}, "structure": {"cell": {"a": 2.797, "c": 27.89}, "sites": [["Zn", "2a", 0, 0, 0], ["Zn", "4f", "1/3", "2/3", 0.1677], ["Ga", "4f", "1/3", "2/3", 0.5836], ["Al", "2b", 0, 0, 0.25]], "relaxed_in": "r²SCAN", "starting_structure": "a calculated one from the Alexandria database"}, "ground_state": {"method": "r²SCAN", "program": "our DFT code", "energy_above_hull_meV_per_atom": 95, "magnetic_order": "none"}, "run_times": {"this_property": ["Our DFT code, r²SCAN single point with Bader charges (12 atoms, 648 k-points): 55 s on 4 vCPUs (Intel Xeon)."]}}